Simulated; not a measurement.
{"formula": "BaFe2S3", "space_group": "Pm", "property": "lattice thermal conductivity", "of": {"temperature_K": 300}, "method": {"name": "harmonic phonons by finite displacements in r²SCAN", "program": "Our DFT code for the forces and phonopy 4.13 for the interpolation, with our own scripts for the force constants and sums", "known_error": "In our tests of r²SCAN, 11 of 136 crystals with a measured structure had an imaginary mode, and in 7 crystals whose lowest mode was at 20i to 73i cm⁻¹, VASP's lay within 9 cm⁻¹ of it."}, "notes": ["Those differ slightly, which adds to the error of any difference between the runs, and can by itself fail a check.", "Wavevectors q are in the reciprocal axes of the conventional cell.", "The remaining notes are on the crystal's structure and ground state.", "The crystal's structure is within 0.1 Å of space group Amm2.", "r²SCAN can choose the wrong magnetic order, or give one to a crystal that really has none."], "caution": "Some of these results are doubtful; see the notes after them.", "values": {"conductivity_W_per_m_K": null}, "structure": {"cell": {"a": 7.314, "b": 5.238, "c": 7.32, "beta": 106}, "sites": [["Ba", "1a", 0, 0, 0], ["Ba", "1b", 0.3894, 0.5, 0.6129], ["Fe", "2c", 0.5454, 0.2394, 0.1621], ["Fe", "2c", 0.8427, 0.2397, 0.4551], ["S", "1a", 0.105, 0, 0.4717], ["S", "1a", 0.5231, 0, 0.8986], ["S", "1a", 0.5645, 0, 0.4422], ["S", "1b", 0.2905, 0.5, 0.1378], ["S", "1b", 0.8065, 0.5, 0.1934], ["S", "1b", 0.871, 0.5, 0.711]], "relaxed_in": "r²SCAN", "starting_structure": "a measured one from the Crystallography Open Database"}, "ground_state": {"method": "r²SCAN", "program": "our DFT code", "energy_above_hull_meV_per_atom": 0, "magnetic_order": "antiferromagnetic"}, "notes_on_the_results": {"notes": ["No conductivity was calculated, since the Boltzmann equation needs every phonon to be real.", "There are imaginary modes at 1 of the 8 wavevectors that were calculated. The lowest calculated mode is 14i cm⁻¹ at q = (1/2, 0, 1/2). It has 53% of its kinetic energy on S and 41% on Ba. S moves furthest. So the crystal would probably distort at 0 K, unless zero-point motion prevents it. Heat can make such a structure stable, which harmonic phonons can't show.", "The remaining notes are on the crystal's structure and ground state.", "The crystal's relaxation began in space group Cmcm with 12 atoms in the primitive cell, and didn't keep that symmetry.", "Without a U, the gap in r²SCAN of a compound with moments on an open d shell can be several times too narrow."]}, "run_times": {"this_property": ["Our DFT code, r²SCAN single point, 183 runs (spin-polarised): from 44 s (24 atoms, 64 k-points) to 4.1 min (48 atoms, 32 k-points) on 16 vCPUs, summing to 5.4 h.", "Our DFT code, PBEsol+U single point (24 atoms, 24 k-points, spin-polarised): 46 s on 4 vCPUs (AMD EPYC).", "Our DFT code, PBEsol+U relaxation (24 atoms, 24 k-points, spin-polarised, 6 steps): 55 s on 16 vCPUs (AMD EPYC).", "Our DFT code, PBEsol+U single point (24 atoms, 90 k-points, spin-polarised): 37 s on 16 vCPUs (AMD EPYC).", "Our DFT code, PBEsol+U single point with band energies, 2 runs (24 atoms, 90 k-points, spin-polarised): 1.8 min (bands at 21 k-points) and 2.2 min (bands at 34 k-points) on 16 vCPUs (AMD EPYC).", "Our DFT code, PBEsol+U DFPT permittivity and Born charges with their ground state (24 atoms, 45 k-points, 96-point k-mesh for the field's response in a reduced basis, spin-polarised): 20 min on 16 vCPUs (AMD EPYC).", "phonopy, phonon spectrum and thermal properties from given force constants (12 atoms): 7 s on 4 vCPUs (Intel Xeon).", "phonopy, phonon density of states from given force constants (12 atoms): 3 s on 4 vCPUs (Intel Xeon).", "Together these used 94 vCPU-hours."]}}